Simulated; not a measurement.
{"formula": "Ba3CeFe2O8", "space_group": "P-3m1", "property": "effective masses", "method": {"name": "r²SCAN+U without spin–orbit coupling or phonons, as the bare bands' conductivity masses, averaged over each edge's carriers at 300 K", "program": "The DFT code and BoltzTraP2 26.3.1"}, "notes": ["A carrier's mass is the harmonic mean over directions.", "The distance to the next band is the least at one k-point, among the states within 0.1 eV of the edge.", "The masses are averaged over magnetic domains.", "The moments are held in their order, which a real crystal may have lost at 300 K. Another order, even of nearly the same energy, can halve or double a heavy mass.", "Values are capped at 50 mₑ. A heavier mass is only rough, and the interpolation's noise can make it far too light.", "These masses can depend strongly on the U, and with the same U two codes differed by a quarter in one of our tests. Real carriers in such a crystal may hop as small polarons, which are left out.", "The remaining notes are on the crystal's structure and ground state.", "In our tests on oxides, the gap in r²SCAN with a U missed measured ones by 0.5 eV on average, and was about as often too wide as too narrow.", "r²SCAN+U can choose the wrong magnetic order, or give one to a crystal that really has none."], "caution": "Some of these results are doubtful; see the notes after them.", "structure": {"cell": {"a": 6.012, "c": 7.585}, "sites": [["Ba", "1a", 0, 0, 0], ["Ba", "2d", "1/3", "2/3", 0.34], ["Ce", "1b", 0, 0, 0.5], ["Fe", "2d", "1/3", "2/3", 0.7904], ["O", "2d", "1/3", "2/3", 0.0266], ["O", "6i", 0.1687, 0.8313, 0.6814]], "relaxed_in": "r²SCAN+U (U = 1 eV on Ce and 2.5 eV on Fe)", "starting_structure": "a calculated one from the Alexandria database"}, "values": {"electron_mass_mₑ": "over 50", "electron_masses_by_direction_mₑ": {"in the ab plane": "over 50", "along c": "over 50"}, "electron_density_of_states_mass_mₑ": 28, "effective_density_of_conduction_states_at_300_K_per_cm3": 3.7e+21, "distance_to_the_next_conduction_band_of_its_spin_eV": 0.06, "hole_mass_mₑ": 8.2, "hole_masses_by_direction_mₑ": {"in the ab plane": 11, "along c": 5.5}, "hole_density_of_states_mass_mₑ": 9.7, "effective_density_of_valence_states_at_300_K_per_cm3": 7.6e+20, "distance_to_the_next_valence_band_of_its_spin_eV": 0.0}, "ground_state": {"method": "r²SCAN+U", "program": "dft", "energy_above_hull_meV_per_atom": 67, "magnetic_order": "antiferromagnetic"}, "notes_on_the_results": {"notes": ["Electrons: 2600 mₑ in the ab plane and 680 along c, with a harmonic mean of 1300. Their density-of-states mass, with all bands and valleys, is 27.8 mₑ. At the edge's own wavevector, the next band of its spin lies 0.07 eV higher. Among the states within 0.1 eV of the edge, that vertical distance falls to about 0.06 eV.", "The gap of these bands, 2.05 eV, is well under HSE06's, 3.48, but HSE06 can overstate the gaps of such compounds, so either may be the nearer.", "The conduction band may be cerium's 4f, which r²SCAN misplaces.", "The magnetic cell is twice as large as the crystal's primitive cell. That folds the bands, so the next band can be the same one, brought from another wavevector."], "on_the_method": {"known_error": "We have no test on magnets or on bands as narrow as its electrons' and holes', whose masses depend strongly on the functional and the U, and whose real carriers often hop as small polarons."}}, "run_times": {"this_property": ["r²SCAN+U single point with band energies, 6 runs (28 atoms, 72 k-points, spin-polarised): from 56 s (bands at 48 k-points) to 5.7 min (bands at 320 k-points) on 16 vCPUs, summing to 15 min.", "BoltzTraP2, band interpolation and Boltzmann transport (28 atoms, 34 bands, 292 irreducible k-points): 9 s on 4 vCPUs (AMD EPYC).", "Together these used 3.9 vCPU-hours."]}}